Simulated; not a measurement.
{"formula": "AgF2", "space_group": "Immm", "property": "altermagnetism and spin splitting", "method": {"name": "r²SCAN+rVV10", "program": "dft", "known_error": "Its classing of a given order agreed with a second analysis for all 137 antiferromagnets in our tests, so it is as sure as the calculated order and structure."}, "notes": ["The remaining notes are on the crystal's structure and ground state.", "Without a U, the gap in r²SCAN+rVV10 of a compound with moments on an open d shell can be several times too narrow.", "r²SCAN+rVV10 can choose the wrong magnetic order, or give one to a crystal that really has none."], "caution": "The crystal's structure or ground state is in some doubt; see the notes after the results.", "values": {"is_altermagnet": false, "largest_spin_moment_within_a_sphere_μB": 0.53}, "measured": ["Measured on AgF2 (orthorhombic, Pbca): ordered moment 0.66 μB (for Ag, 4.2 K)."], "structure": {"cell": {"a": 3.343, "b": 4.47, "c": 5.463}, "sites": [["Ag", "2a", 0, 0, 0], ["F", "4j", 0.5, 0, 0.2395]], "relaxed_in": "r²SCAN+rVV10", "starting_structure": "a calculated one from the Open Quantum Materials Database"}, "ground_state": {"method": "r²SCAN+rVV10", "program": "dft", "energy_above_hull_meV_per_atom": 49, "magnetic_order": "antiferromagnetic"}, "notes_on_the_results": {"notes": ["In the calculated order, spins are opposed in all of the Ag–Ag pairs at 3.34 Å and in half at 3.90 Å. The real crystal's pattern can be another.", "It isn't an altermagnet, since a translation takes one spin's atoms to the other's, which makes the two spins' bands the same at every k-point. None of the orders that were searched is one.", "The remaining notes are on the crystal's structure and ground state.", "The crystal's relaxation began in space group C2/m with 3 atoms in the primitive cell, and ended within 0.03 Å of the higher symmetry of space group Immm.", "The crystal lies 49 meV per atom above another structure of this formula, a measured one (COD 1509321) in space group Pbca.", "Against the structure on which the magnetic orders were first compared, the lowest one's relaxation strains the crystal by up to 2.1% and shifts atoms by up to 0.04 Å."]}}